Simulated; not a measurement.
{"formula": "NaBaAs2", "space_group": "Pnma", "property": "band gap", "method": {"name": "HSE06, without phonons or spin–orbit coupling", "program": "dft", "known_error": "In our tests HSE06 closed several narrow gaps, of up to 0.3 eV, and an optical one of 0.75 eV. A zero can also be false where the real crystal has a lower symmetry."}, "structure": {"cell": {"a": 8.555, "b": 4.628, "c": 11.264}, "sites": [["Na", "4c", 0.0049, 0.25, 0.1111], ["Ba", "4c", 0.1214, 0.25, 0.6298], ["As", "4c", 0.1791, 0.25, 0.3311], ["As", "4c", 0.2345, 0.25, 0.9147]], "relaxed_in": "r²SCAN+rVV10", "starting_structure": "a calculated one from the Alexandria database"}, "values": {"band_gap_eV": 0.0}, "ground_state": {"method": "r²SCAN+rVV10", "program": "dft", "energy_above_hull_meV_per_atom": 42, "band_gap_eV": 0.0, "magnetic_order": "none"}, "run_times": {"this_property": ["HSE06 single point with band energies (16 atoms, 54 k-points, bands at 7 k-points): 34 s on 32 vCPUs (Intel Xeon)."]}}